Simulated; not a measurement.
{"formula": "Ag3AuS2", "space_group": "R32", "property": "surface energy and band edges", "of": {"face": "(1 0 -1 1)", "termination": "Ag, with S at 0.65 Å beneath it as cut"}, "method": {"name": "r²SCAN on a slab, with HSE06 for the band edges that are marked so", "program": "dft", "known_error": "In our tests on ten faces, ionisation energies were on average 0.4 eV off in HSE06 and 0.8 in r²SCAN, and up to 1.1 and 1.7 too low (MgO), and seven faces' affinities 0.3 and 0.4 eV off on average, and up to 0.9 and 1.2; the surface energy is untested."}, "notes": ["The cut breaks 7.3 Ag–S (2.41 Å) bonds per nm², besides 3.7 Ag–Ag (2.96 Å) contacts, for the two new faces together.", "The slab is bare and stoichiometric. A learned potential (PET-OMat) chose its cut and starting positions, from which r²SCAN relaxed it, with its middle held. A reconstruction may have been missed.", "The values leave out spin–orbit coupling.", "The remaining notes are on the crystal's structure and ground state.", "r²SCAN puts Cu's and Ag's filled d levels too high, so such a compound's gap is typically 0.6 to 1.1 eV too narrow, and can close."], "caution": "Some of these results are doubtful; see the notes after them.", "values": {"surface_energy_J_per_m2": 0.36, "ionisation_energy_eV": 5.76, "electron_affinity_eV": 4.36, "ionisation_energy_hse06_eV": 6.22, "electron_affinity_hse06_eV": 4.13, "gap_at_face_eV": 1.4, "tensile_surface_stress_averaged_over_directions_N_per_m": 0.2, "outer_atoms_move_out_from_slab_middle_A": {"Ag": -1.02}}, "structure": {"cell": {"a": 7.601, "c": 8.554}, "sites": [["Ag", "9d", 0.6073, 0, 0], ["Au", "3a", 0, 0, 0], ["S", "6c", 0, 0, 0.2686]], "relaxed_in": "r²SCAN", "starting_structure": "a calculated one from the Alexandria database", "slab": {"atoms": 24, "thickness_A": 20.9, "surface_cell": {"a": 5.23, "b": 5.23, "gamma": 93.1}}}, "ground_state": {"method": "r²SCAN", "program": "dft", "energy_above_hull_meV_per_atom": 21, "magnetic_order": "none"}, "notes_on_the_results": {"notes": ["Relaxing moves Ag atoms by up to 1.3 Å, so the values are of a face that has rearranged, and may no longer end as it was cut.", "The remaining notes are on the crystal's structure and ground state.", "Another structure of this formula, one from the Materials Project in space group I4_132, lies 15 meV per atom below the crystal."]}, "run_times": {"this_property": ["The learned potential PET-OMat, first guess at the structure, which DFT may not use (6 atoms): 11 s on 4 vCPUs (AMD EPYC).", "The learned potential PET-OMat, screening and relaxations of candidate slabs, 3 runs (at most 128 atoms): from 70 s (1 face) to 9.5 min (12 faces) on 16 vCPUs (AMD EPYC), summing to 13 min.", "r²SCAN relaxation in a fixed cell, 5 runs (cell with vacuum): from 19 s (18 atoms, 16 k-points, 6 steps) to 58 s (42 atoms, 9 k-points, 8 steps) on 16 vCPUs (AMD EPYC), summing to 3.1 min.", "r²SCAN single point, 8 runs: from 9 s (6 atoms, 72 k-points) to 48 s (30 atoms, 9 k-points, cell with vacuum) on 4 vCPUs (AMD EPYC), summing to 3.0 min.", "r²SCAN single point, 5 runs: from 24 s (42 atoms, 9 k-points, cell with vacuum) to 4.0 min (72 atoms, 42 k-points, cell with vacuum) on 16 vCPUs (AMD EPYC), summing to 7.4 min.", "r²SCAN single point with band energies, 2 runs (cell with vacuum): 29 s (24 atoms, 16 k-points, bands at 24 k-points) and 46 s (42 atoms, 9 k-points, bands at 13 k-points) on 16 vCPUs (AMD EPYC).", "r²SCAN single point with band energies, 2 runs (6 atoms, bands at 1 k-point): 6 s (54 k-points) and 7 s (5×5×5 k-mesh) on 4 vCPUs (AMD EPYC).", "HSE06 single point with band energies (6 atoms, 5×5×5 k-mesh, bands at 4 k-points): 31 s on 16 vCPUs (AMD EPYC).", "HSE06 single point, 2 runs (cell with vacuum): 33 s (18 atoms, 9 k-points) and 44 s (30 atoms, 4 k-points) on 16 vCPUs (AMD EPYC).", "Together these used 7.2 vCPU-hours.", "These runs were for 3 cuts of its faces together."]}}